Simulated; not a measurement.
{"formula": "Ba2Pd6GeB", "space_group": "R-3m", "property": "optical response and colour of a metal", "method": {"name": "r²SCAN", "program": "dft", "known_error": "In our tests on 21 metals, its reflectance near 633 nm missed the measured one by 4 percentage points in the median, but by 19 to 28 in copper, TiN and AuAl₂, and in an earlier test by 38 in VN."}, "notes": ["The spectrum is that of independent particles, without local fields or spin–orbit coupling. The free electrons' damping isn't calculated, but taken as 0.1 eV. The transitions between bands are smeared by 0.1 eV, and their lifetimes, which would smooth peaks and dips, are left out.", "A reflectance is a flat surface's at normal incidence, and the colour is that of its mirror reflection in daylight. They and ε are means over polarisations. The film is free-standing and has that mean ε, and the sunlight is AM1.5G. The sphere is far smaller than the wavelength, and a value for a range is a mean over photon energy. The dip is the lowest clear local minimum from 390 to 750 nm, and its place is only rough.", "The lowest plasmon is taken as the first energy at which ε₁ rises through zero with an ε₂ under 2, or under 5 if that zero is sharp. The strongest peak of energy loss can lie far higher. Over 8 eV ε₁ often grazes zero, so the plasmon can be many eV wide, and another zero could have counted. Its energy hasn't been tested against measurement."], "structure": {"cell": {"a": 6.034, "c": 18.497}, "sites": [["Ba", "6c", 0, 0, 0.2798], ["Pd", "18h", 0.1555, 0.8445, 0.1091], ["Ge", "3a", 0, 0, 0], ["B", "3b", 0, 0, 0.5]], "relaxed_in": "r²SCAN", "starting_structure": "a calculated one from the Alexandria database"}, "values": {"unscreened_plasma_energy_of_free_electrons_eV": 2.85, "least_unscreened_plasma_energy_over_polarisations_eV": 2.59, "polarisation_of_plasmon_and_onset": "across c", "lowest_plasmon_eV": 11.24, "interband_onset_eV": null, "reflectance_percent": {"450 nm": 42, "550 nm": 53, "633 nm": 51, "650 nm": 48}, "permittivity_at_633_nm": {"ε1": 4.9, "ε2": 20}, "dip_in_reflectance": {"wavelength_nm": 740, "reflectance_percent": 41}, "interband_ε2": {"0.5 eV": 78, "0.75 eV": 42, "1 eV": 21, "1.25 eV": 13, "1.5 eV": 11, "2 eV": 20, "3 eV": 9.4, "5 eV": 5.8}, "colour_CIELAB": {"L*": 77, "a*": -3, "b*": 10, "C*": 10}, "sunlight_absorbed_by_an_opaque_piece_percent": 47, "daylight_through_a_10_nm_film_percent": 29, "width_of_hyperbolic_range_eV": 0.0, "absorption_of_a_small_sphere_in_water_um2_per_um3": {"400 to 700 nm": 21, "700 to 1350 nm": 8.8}, "mean_interband_ε2_from_800_to_2500_nm": 30}, "ground_state": {"method": "r²SCAN", "program": "dft", "energy_above_hull_meV_per_atom": 39, "magnetic_order": "none"}, "notes_on_the_results": {"notes": ["The free electrons' plasma energy is 2.85 eV (3.0 across c and 2.6 along c). The plasmon is given for light polarised across c, where the crystal conducts best. That polarisation's ε₁ first rises through zero at 1.54 eV, but with an ε₂ of 13 that is too damped to count as a plasmon. The lowest zero that is sharp, or has little loss, is the plasmon at 11.24 eV.", "Up to 8 eV, the mean ε₂ of the transitions between bands has a local peak of 20 at 2.0 eV. For light polarised across c, the ε₂ of the transitions between bands is already over 1 at 0.3 eV, the lowest energy that is looked at, so no onset is given. A clear window, in which it stays under 1 just above the plasmon, is looked for only where the plasmon lies under 5 eV.", "At 633 nm, depending on the polarisation, it reflects 51% across c and 49% along c, a contrast of 2 points.", "Between 0.5 and 5 eV, a small sphere of it in water absorbs with its most prominent peak at 1.38 eV, where its cross-section for each volume is 12 μm² per μm³ and ε is 1.6 + 8.8i for the polarisation that absorbs most. By 5 eV that cross-section has risen further, to 64. The sphere's plasmon needs ε₁ near −3.5 and a small ε₂.", "From 6.06 eV to 6.63 eV, ε₁ is negative for one polarisation and positive for another, and that is the widest of several such stretches. But to count as hyperbolic it has to be larger in size than ε₂ in both, and no such range is 0.05 eV wide. Within that stretch it comes nearest at 6.24 eV, where ε is 0.94 + 4.6i across c and −0.38 + 4.7i along c."]}, "run_times": {"this_property": ["r²SCAN single point with independent-particle optics (10 atoms, 7×7×7 k-mesh, 171 bands, k·p interpolation between the k-points): 1.7 min on 4 vCPUs (AMD EPYC)."]}}